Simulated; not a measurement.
{"formula": "TlCaVBr6", "space_group": "C2/c", "property": "band gap", "method": {"name": "HSE06, without phonons or spin–orbit coupling, but for the values that name the coupling", "program": "dft", "known_error": "In our tests on 44 magnetic insulators of 3d metals, HSE06 missed the measured gap, mostly an edge of absorption, by 0.7 eV on average, and was usually too wide."}, "notes": ["The least direct gap is taken within one spin.", "HSE06 can hold up moments and open a false gap in a compound that is really a metal, as many with one d electron or a mixed valence are.", "That is with the moments along c, and is only an estimate, since a magnet's band edges may be other states in the two methods.", "Coordinates of k are in the reciprocal axes of the conventional cell.", "The remaining notes are on the crystal's structure and ground state.", "The crystal's structure is within 0.1 Å of space group P-31c.", "r²SCAN+U+rVV10 can choose the wrong magnetic order, or give one to a crystal that really has none.", "With a U, an order of the d orbitals can distort a crystal far more than it really does."], "caution": "The crystal's structure or ground state is in some doubt; see the notes after the results.", "values": {"band_gap_eV": 1.94, "gap_type": "indirect", "valence_top_at": "Γ", "conduction_bottom_at": "zone-boundary point k = (0, 1, 0)", "least_direct_gap_eV": 2.07, "least_direct_gap_at": "Γ", "band_gap_with_spin_orbit_eV": 1.91, "sizes_of_the_largest_moments_within_atomic_spheres_μB": {"V": 1.85}}, "structure": {"cell": {"a": 7.089, "b": 12.369, "c": 13.505, "beta": 90.35}, "sites": [["Tl", "4a", 0, 0, 0], ["Ca", "4e", 0, 0.3352, 0.25], ["V", "4e", 0, 0.6682, 0.25], ["Br", "8f", 0.1244, 0.4824, 0.8639], ["Br", "8f", 0.1611, 0.1935, 0.8628], ["Br", "8f", 0.2086, 0.1775, 0.3618]], "relaxed_in": "r²SCAN+U+rVV10 (U = 1 eV on V)", "starting_structure": "a calculated one from the Alexandria database"}, "ground_state": {"method": "r²SCAN+U+rVV10", "program": "dft", "energy_above_hull_meV_per_atom": 48, "band_gap_eV": 1.06, "band_gap_with_spin_orbit_eV": 1.03, "magnetic_order": "ferromagnetic", "kind_of_order_is_decided_in_this_method": false}, "notes_on_the_results": {"notes": ["Both edges belong to the majority spin.", "The gap with spin–orbit coupling is HSE06's, less the 0.03 eV that the coupling takes from the gap in r²SCAN+U+rVV10 on this structure.", "The remaining notes are on the crystal's structure and ground state.", "The crystal's relaxation began in space group P-31c with 18 atoms in the primitive cell, and didn't keep that symmetry.", "The magnetic order is undecided, since the lowest states are too close to rank with confidence. The spins lie 7.1 Å or more apart and hardly couple, so they would be paramagnetic at all but the lowest temperatures.", "The gap depends on the order: in r²SCAN+U+rVV10 and on the same k-points, another state, with opposed spins and no net moment, has a gap that is 0.07 eV wider."]}, "run_times": {"this_property": ["HSE06 single point with band energies (18 atoms, 18 k-points, bands at 4 k-points, spin-polarised): 93 s on 32 vCPUs (Intel Xeon)."]}}